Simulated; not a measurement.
{"formula": "YAsTe", "space_group": "Pnma", "property": "surface energy and band edges", "of": {"face": "(1 0 2)", "terminations": ["half a plane of As, with As at 0.14 Å beneath it as cut", "half a plane of As, with Te at 0.42 Å beneath it as cut"]}, "method": {"name": "r²SCAN+rVV10 on a slab, with HSE06 for the band edges that are marked so", "program": "dft", "known_error": "In our tests on ten faces, ionisation energies were on average 0.4 eV off in HSE06 and 0.8 in r²SCAN, and up to 1.1 and 1.7 too low (MgO), and seven faces' affinities 0.3 and 0.4 eV off on average, and up to 0.9 and 1.2; the surface energy is untested."}, "notes": ["The band edges given are the crystal's own.", "Broken As–As bonds may be left dangling, and a face that rebonds can have a far lower energy and other band edges.", "The surface stress is rough: in our test on one face of a metal, it went from 0.8 to 1.9 N/m with the mesh and the thickness.", "The cut leaves half of one plane on each side, and a face that ends in a whole plane can have very different values.", "The slab's two sides differ, so its energy and stress are their means, and any pair of numbers is in the order of the terminations.", "The slab is bare and stoichiometric. A learned potential (PET-OMat) chose its cut and starting positions, from which r²SCAN+rVV10 relaxed it, with its middle held. A reconstruction may have been missed.", "The values leave out spin–orbit coupling."], "caution": "Some of these results are doubtful; see the notes after them.", "structure": {"cell": {"a": 7.527, "b": 4.043, "c": 9.901}, "sites": [["Y", "4c", 0.2308, 0.25, 0.1587], ["As", "4c", 0.096, 0.25, 0.4607], ["Te", "4c", 0.085, 0.25, 0.8516]], "relaxed_in": "r²SCAN+rVV10", "starting_structure": "a calculated one, made by putting other elements into a structure from the Materials Project or the Crystallography Open Database and relaxing it with the learned potential PET-OMat", "slab": {"atoms": 120, "thickness_A": 20.7, "surface_cell": {"a": 8.09, "b": 18.02, "gamma": 90.0}}}, "values": {"mean_surface_energy_J_per_m2": 0.93, "ionisation_energy_eV": [5.1, 5.44], "electron_affinity_eV": [4.74, 5.08], "ionisation_energy_hse06_eV": [5.2, 5.54], "electron_affinity_hse06_eV": [4.63, 4.96], "work_function_eV": [4.66, 4.99], "mean_tensile_surface_stress_averaged_over_directions_N_per_m": 0.9, "outer_atoms_move_out_from_slab_middle_A": [{"As": -0.21}, {"As": -0.34}]}, "ground_state": {"method": "r²SCAN+rVV10", "program": "dft", "energy_above_hull_meV_per_atom": 0, "magnetic_order": "none"}, "notes_on_the_results": {"notes": ["Relaxing forms new As–Te bonds of 2.66 Å in place of severed ones.", "It moves As atoms by up to 3.0 Å, so the values are of a face that has rearranged, and may no longer end as it was cut.", "The slab has no gap, because its faces have states of their own or charge passes between them. Moments or a larger reconstruction could open a gap and lower the energy.", "HSE06 was run on a mesh that is coarse for a slab with no gap, so its band edges are less sure.", "The cut breaks 8.2 Y–As (2.99 to 3.16 Å), 8.2 Y–Te (3.11 to 3.23 Å) and 1.4 As–As (2.60 Å) bonds per nm², besides 6.9 As–Te (3.32 Å) contacts, for the two new faces together.", "Another cut of this face, which the learned potential puts about as low or lower, wasn't calculated to the end or failed a check.", "The remaining notes are on the crystal's structure and ground state.", "In r²SCAN+rVV10, a gap as narrow as this crystal's is often half the real one, or less."]}, "run_times": {"this_property": ["The learned potential PET-OMat, first guess at the structure, which DFT may not use (12 atoms): 10 s on 4 vCPUs (Intel Xeon).", "The learned potential PET-OMat, screening and relaxations of candidate slabs, 3 runs (at most 128 atoms): from 49 s (1 face) to 3.4 min (14 faces) on 16 vCPUs, summing to 6.5 min.", "r²SCAN+rVV10 relaxation in a fixed cell, 6 runs (cell with vacuum): from 29 s (24 atoms, 12 k-points, 5 steps) to 11 min (120 atoms, 10 k-points, 6 steps) on 16 vCPUs (Intel Xeon), summing to 23 min.", "r²SCAN+rVV10 relaxation in a fixed cell (36 atoms, 12 k-points, cell with vacuum, 5 steps): 5 s on one H100 GPU.", "r²SCAN+rVV10 single point, 11 runs: from 14 s (24 atoms, 21 k-points, cell with vacuum) to 9.3 min (120 atoms, 21 k-points, cell with vacuum) on 16 vCPUs, summing to 34 min.", "r²SCAN+rVV10 single point, 8 runs: from 10 s (12 atoms, 112 k-points) to 86 s (12 atoms, 672 k-points) on 4 vCPUs, summing to 6.3 min.", "r²SCAN+rVV10 single point with band energies, 2 runs (36 atoms, cell with vacuum): 53 s (21 k-points, bands at 21 k-points) and 1.9 min (28 k-points, bands at 26 k-points) on 16 vCPUs (Intel Xeon).", "r²SCAN+rVV10 single point with band energies (12 atoms, 72 k-points, bands at 1 k-point): 12 s on 4 vCPUs (Intel Xeon 6975P-C).", "HSE06 single point with band energies (12 atoms, 72 k-points, bands at 4 k-points): 62 s on 16 vCPUs (Intel Xeon).", "HSE06 single point, 2 runs (24 atoms, cell with vacuum): 81 s (8 k-points) and 1.7 min (12 k-points) on 16 vCPUs (Intel Xeon).", "HSE06 single point (72 atoms, 6 k-points, cell with vacuum): 11 min on 32 vCPUs (Intel Xeon).", "Together these used 25 vCPU-hours and 5 s of an H100.", "These runs were for 4 cuts of its faces together."]}}